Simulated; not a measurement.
{"formula": "YFe7Co5", "space_group": "Imm2", "property": "Bader charges", "method": {"name": "r²SCAN, with Bader's analysis of the density", "program": "our DFT code", "known_error": "In our tests on over 100 crystals, our DFT code's and VASP's mean charges of an element differed by 0.01 e in the median, and by about 0.3 e at most, in perchlorates, where our DFT code's match a calculation with all the electrons."}, "notes": ["Sites are numbered by element in the order of the structure's list, and are given only where an element's atoms differ by 0.05 e or more.", "A Bader charge is not an oxidation state: in a salt it's usually smaller, and in an alloy it also counts how the atoms share the space.", "Our own script averages the atoms' charges, and gives any maximum of the density on a bond between two like atoms of a non-metal or metalloid to those atoms.", "Electrons between the atoms, as in an electride, count as an atom's unless the density has a maximum there.", "The remaining notes are on the crystal's structure and ground state.", "r²SCAN puts the magnetic metals Cr, Fe and Co too low in energy beside many of their compounds, so one that has been made can seem unstable, most of all where that element is among its competing phases.", "r²SCAN can give a metal moments that are too large, or that the real one lacks, and can choose the wrong order."], "structure": {"cell": {"a": 4.685, "b": 8.406, "c": 8.434}, "sites": [["Y", "2a", 0, 0, 0], ["Fe", "2a", 0, 0, 0.3578], ["Fe", "2a", 0, 0, 0.6397], ["Fe", "2b", 0, 0.5, 0.2705], ["Fe", "4d", 0, 0.2739, 0.5011], ["Fe", "4d", 0, 0.3595, 0.9997], ["Co", "2b", 0, 0.5, 0.7318], ["Co", "8e", 0.2498, 0.2494, 0.2509]], "relaxed_in": "r²SCAN", "starting_structure": "a calculated one from the Alexandria database"}, "values": {"mean_charges_e": {"Y": 1.68, "Fe": 0.05, "Co": -0.4}, "charges_of_unlike_sites_e": {"Fe1": 0.17, "Fe2": 0.13, "Fe3": -0.1, "Fe4": -0.07, "Fe5": 0.14}, "mean_basin_volumes_Å3": {"Y": 14.2, "Fe": 12.5, "Co": 12.9}}, "ground_state": {"method": "r²SCAN", "program": "our DFT code", "energy_above_hull_meV_per_atom": 85, "magnetic_order": "ferromagnetic"}, "run_times": {"this_property": ["Our DFT code, r²SCAN single point with Bader charges (13 atoms, 540 k-points, spin-polarised): 2.4 min on 16 vCPUs (Intel Xeon)."]}}